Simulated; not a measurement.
{"formula": "Pd7P2Te", "space_group": "I4/mmm", "property": "electric field gradients and quadrupole couplings", "method": {"name": "r²SCAN", "program": "dft", "known_error": "In our tests on 74 crystals, 83 quadrupole couplings of various elements lay typically 10% from the measured ones, and within 25% four times in five, though small ones can be far off."}, "notes": ["The gradients are for atoms at rest. Vzz is the tensor's principal value of largest size. A site's number counts its element's sites in the structure's order.", "Spin–orbit coupling is left out, which can move the gradients at and beside Te. In our tests it moved some heavy elements' by next to nothing, and Bi's in Bi₂Se₃ by over half."], "caution": "Some of these results are doubtful; see the notes after them.", "structure": {"cell": {"a": 4.009, "c": 19.82}, "sites": [["Pd", "2a", 0, 0, 0], ["Pd", "4d", 0, 0.5, 0.25], ["Pd", "8g", 0, 0.5, 0.1101], ["P", "4e", 0, 0, 0.1747], ["Te", "2b", 0, 0, 0.5]], "relaxed_in": "r²SCAN", "starting_structure": "a calculated one from the Alexandria database"}, "values": {"sites": {"Pd1": {"Vzz_1e21_V_per_m2": null}, "Pd2": {"Vzz_1e21_V_per_m2": null}, "Pd3": {"Vzz_1e21_V_per_m2": null}, "P": {"Vzz_1e21_V_per_m2": 0.93, "asymmetry": 0.0, "Vzz_axis": "along c"}, "Te": {"Vzz_1e21_V_per_m2": 11.3, "asymmetry": 0.0}}}, "ground_state": {"method": "r²SCAN", "program": "dft", "energy_above_hull_meV_per_atom": 67, "magnetic_order": "none"}, "notes_on_the_results": {"notes": ["In 10²¹ V/m², Vzz comes out as −1.54 (asymmetry 0.00) at Pd1, −1.45 (asymmetry 0.00) at Pd2 and −3.09 (asymmetry 0.13) at Pd3. That isn't given as a value, since it's what is left of large parts that cancel, on which our codes have disagreed.", "By Löwdin's projections, P's p orbital along the axis of Vzz holds 1.18 electrons, and the two across it 1.20 each on average. These counts move charge from anions to cations, so they compare only between sites with like neighbours, and to about 0.03 electron. In our tests an imbalance of under 0.2 electron followed the gradient poorly.", "At Te, a coarser mesh of k-points may change the gradient by up to a quarter, or by 0.04 × 10²¹ V/m² where it is small."]}, "run_times": {"this_property": ["r²SCAN single point with electric field gradients (10 atoms, 2,700 k-points): 16 s on 16 vCPUs (AMD EPYC).", "r²SCAN single point with electric field gradients (10 atoms, 1,152 k-points): 22 s on 4 vCPUs (AMD EPYC).", "r²SCAN single point (10 atoms, 576 k-points): 23 s on 4 vCPUs (AMD EPYC).", "Together these used 7.3 vCPU-minutes."]}}